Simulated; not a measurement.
{"formula": "ScIr2Ga4", "space_group": "R-3m", "property": "optical response and colour of a metal", "method": {"name": "r²SCAN", "program": "dft", "known_error": "In our tests on 21 metals, its reflectance near 633 nm missed the measured one by 4 percentage points in the median, but by 19 to 28 in copper, TiN and AuAl₂, and in an earlier test by 38 in VN."}, "notes": ["The spectrum is that of independent particles, without local fields or spin–orbit coupling. The free electrons' damping isn't calculated, but taken as 0.1 eV. The transitions between bands are smeared by 0.1 eV, and their lifetimes, which would smooth peaks and dips, are left out.", "A reflectance is a flat surface's at normal incidence, and the colour is that of its mirror reflection in daylight. They and ε are means over polarisations. The film is free-standing and has that mean ε, and the sunlight is AM1.5G. The sphere is far smaller than the wavelength, and a value for a range is a mean over photon energy. The dip is the lowest clear local minimum from 390 to 750 nm, and its place is only rough.", "The lowest plasmon is taken as the first energy at which ε₁ rises through zero with an ε₂ under 2, or under 5 if that zero is sharp. The strongest peak of energy loss can lie far higher. Over 8 eV ε₁ often grazes zero, so the plasmon can be many eV wide, and another zero could have counted. Its energy hasn't been tested against measurement."], "values": {"unscreened_plasma_energy_of_free_electrons_eV": 5.72, "least_unscreened_plasma_energy_over_polarisations_eV": 3.93, "polarisation_of_plasmon_and_onset": "across c", "lowest_plasmon_eV": 18.5, "interband_onset_eV": null, "reflectance_percent": {"450 nm": 49, "550 nm": 43, "633 nm": 45, "650 nm": 46}, "permittivity_at_633_nm": {"ε1": 2.7, "ε2": 12}, "dip_in_reflectance": {"wavelength_nm": 560, "reflectance_percent": 43}, "interband_ε2": {"0.5 eV": 25, "0.75 eV": 22, "1 eV": 16, "1.25 eV": 17, "1.5 eV": 15, "2 eV": 12, "3 eV": 12, "5 eV": 13}, "colour_CIELAB": {"L*": 72, "a*": 2, "b*": -6, "C*": 6}, "sunlight_absorbed_by_an_opaque_piece_percent": 43, "daylight_through_a_10_nm_film_percent": 31, "width_of_hyperbolic_range_eV": 0.0, "absorption_of_a_small_sphere_in_water_um2_per_um3": {"400 to 700 nm": 17, "700 to 1350 nm": 7.3}, "mean_interband_ε2_from_800_to_2500_nm": 18}, "structure": {"cell": {"a": 4.316, "c": 20.858}, "sites": [["Sc", "3a", 0, 0, 0], ["Ir", "6c", 0, 0, 0.2549], ["Ga", "6c", 0, 0, 0.1343], ["Ga", "6c", 0, 0, 0.3932]], "relaxed_in": "r²SCAN", "starting_structure": "a guess, made by putting other elements into another crystal's structure, and relaxing or resizing it with learned potentials"}, "ground_state": {"method": "r²SCAN", "program": "dft", "energy_above_hull_meV_per_atom": 5, "magnetic_order": "none"}, "notes_on_the_results": {"notes": ["The free electrons' plasma energy is 5.72 eV (6.4 across c and 3.9 along c). The plasmon is given for light polarised across c, where the crystal conducts best. That polarisation's ε₁ first rises through zero at 2.02 eV, but with an ε₂ of 9.7 that is too damped to count as a plasmon. The lowest zero that is sharp, or has little loss, is the plasmon at 18.50 eV.", "Up to 8 eV, the mean ε₂ of the transitions between bands has local peaks of 17 at 2.6 eV and 13 at 5.0 eV. For light polarised across c, the ε₂ of the transitions between bands is already over 1 at 0.3 eV, the lowest energy that is looked at, so no onset is given. A clear window, in which it stays under 1 just above the plasmon, is looked for only where the plasmon lies under 5 eV.", "At 633 nm, by axis, ε is −1.2 + 9.6i across c and 11 + 17i along c.", "Between 0.5 and 5 eV, a small sphere of it in water absorbs with its most prominent peak at 3.48 eV, where its cross-section for each volume is 38 μm² per μm³ and ε is −1.8 + 6.8i for the polarisation that absorbs most. The sphere's plasmon needs ε₁ near −3.5 and a small ε₂.", "From 0.99 eV to 2.02 eV, ε₁ is negative for one polarisation and positive for another, and that is the widest of several such stretches. But to count as hyperbolic it has to be larger in size than ε₂ in both, and no such range is 0.05 eV wide. Within that stretch it comes nearest at 1.77 eV, where ε is −4.3 + 11i across c and 6.3 + 16i along c."]}, "run_times": {"this_property": ["r²SCAN single point with independent-particle optics (7 atoms, 500 k-points, 100 bands, k·p interpolation between the k-points): 53 s on 4 vCPUs (AMD EPYC)."]}}